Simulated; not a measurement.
{"formula": "BeSnAs2", "space_group": "I-42d", "property": "band gap under pressure", "method": {"name": "r²SCAN, from cells of slightly less and more volume with the shape and atoms relaxed, at 0 K", "program": "dft", "known_error": "In our tests of r²SCAN on nine mostly stiff crystals without moments, the gap's dE/d ln V was on average 1.0 eV from the measured one and its dE/dP 7 meV per GPa, though a soft crystal's error per GPa can be many times that."}, "notes": ["The slopes leave out spin–orbit coupling, which can change them.", "The remaining notes are on the crystal's structure and ground state.", "With spin–orbit coupling a gap in r²SCAN is usually too narrow, so it needn't be nearer the real one than the gap without."], "structure": {"cell": {"a": 5.613, "c": 11.293}, "sites": [["Be", "4a", 0, 0, 0], ["Sn", "4b", 0, 0, 0.5], ["As", "8d", 0.1974, 0.25, 0.125]], "relaxed_in": "r²SCAN", "starting_structure": "a calculated one from the Materials Project"}, "values": {"gap_slope_with_pressure_meV_per_GPa": -20.4, "gap_slope_with_log_volume_eV": 1.38, "least_direct_gap_slope_with_log_volume_eV": 1.37, "hydrostatic_bulk_modulus_GPa": 68.0}, "ground_state": {"method": "r²SCAN", "program": "dft", "energy_above_hull_meV_per_atom": 0, "band_gap_eV": 0.99, "band_gap_with_spin_orbit_eV": 0.88, "magnetic_order": "none"}, "notes_on_the_results": {"notes": ["With 2% less and more volume (steps of 0.02 in ln V), and the shape and atoms relaxed, the pressure changes by +1.42 and −1.30 GPa, which is a bulk modulus of 68.0 GPa. Each 1% of volume changes a by 0.33% and c by 0.33%.", "The r²SCAN gap changes by −29 meV when squeezed and by +27 meV when stretched, so dE/d ln V is 1.38 eV and dE/dP is −20.4 meV per GPa.", "The least direct gap changes by −28 meV when squeezed and by +26 meV when stretched, so its dE/d ln V is 1.37 eV and its dE/dP is −20.1 meV per GPa.", "The remaining notes are on the crystal's structure and ground state.", "At its size, the gap in r²SCAN is typically 20 to 40% too narrow, by our tests, and can be under half the real one."]}, "run_times": {"this_property": ["r²SCAN relaxation in a fixed cell, 5 runs (8 atoms, 200 k-points): from 10 s (1 step) to 44 s (3 steps) on 4 vCPUs, summing to 1.9 min.", "r²SCAN single point with band energies, 3 runs (8 atoms): from 10 s (75 k-points, bands at 39 k-points) to 12 s (147 k-points, bands at 42 k-points) on 4 vCPUs (AMD EPYC), summing to 32 s.", "Together these used 9.7 vCPU-minutes."]}}